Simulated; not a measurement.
{"formula": "Ba4YCu3O9", "space_group": "Pm-3n", "property": "Bader charges", "method": {"name": "r²SCAN, with Bader's analysis of the density", "program": "our DFT code", "known_error": "In our tests on over 100 crystals, our DFT code's and VASP's mean charges of an element differed by 0.01 e in the median, and by about 0.3 e at most, in perchlorates, where our DFT code's match a calculation with all the electrons."}, "notes": ["Sites are numbered by element in the order of the structure's list, and are given only where an element's atoms differ by 0.05 e or more.", "A Bader charge is not an oxidation state: in a salt it's usually smaller, and in an alloy it also counts how the atoms share the space.", "Our own script averages the atoms' charges, and gives any maximum of the density on a bond between two like atoms of a non-metal or metalloid to those atoms.", "Electrons between the atoms, as in an electride, count as an atom's unless the density has a maximum there."], "caution": "The crystal's structure or ground state is in some doubt; see the notes after the results.", "structure": {"cell": {"a": 8.067}, "sites": [["Ba", "8e", 0.25, 0.25, 0.25], ["Y", "2a", 0, 0, 0], ["Cu", "6b", 0, 0.5, 0.5], ["O", "6c", 0.25, 0, 0.5], ["O", "12f", 0.2739, 0, 0]], "relaxed_in": "r²SCAN", "starting_structure": "a calculated one from the Materials Project"}, "values": {"mean_charges_e": {"Ba": 1.54, "Y": 2.16, "Cu": 1.01, "O": -1.26}, "charges_of_unlike_sites_e": {"O1": -1.17, "O2": -1.3}, "mean_basin_volumes_Å3": {"Ba": 23.2, "Y": 11.4, "Cu": 12.9, "O": 13.3}}, "ground_state": {"method": "r²SCAN", "program": "our DFT code", "energy_above_hull_meV_per_atom": 0, "magnetic_order": "none"}, "notes_on_the_results": {"notes": ["The remaining notes are on the crystal's structure and ground state.", "By the formula's charges, there are holes on its Cu or its anions, which r²SCAN may spread too far. So the real crystal may have moments or a gap, as most other salts with such holes do in our calculations."]}, "run_times": {"this_property": ["Our DFT code, r²SCAN single point with Bader charges (34 atoms, 256 k-points): 16 s on 16 vCPUs (AMD EPYC)."]}}